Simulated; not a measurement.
{"formula": "Li2MnS2", "space_group": "Ibam", "property": "electric field gradients and quadrupole couplings", "method": {"name": "r²SCAN", "program": "dft", "known_error": "In our tests on 74 crystals, none a known magnet or with a U, 83 quadrupole couplings lay typically 10% from the measured ones, but small ones can be far off, and in four salts with nearly degenerate d orbitals Fe's Mössbauer splittings were mostly 1.6 to 3 times too large."}, "notes": ["The gradients are for atoms at rest. Vzz is the tensor's principal value of largest size. A coupling is the size of eQVzz/h, for the isotope's tabulated quadrupole moment Q (Stone, IAEA, INDC(NDS)-0833, 2021).", "The gradients are those of the magnetic state, whose order, uneven filling of the orbitals or slight distortion can give a site a gradient or an asymmetry that the structure's symmetry forbids. Where it makes a site's atoms differ, the largest is given. An NQR line leaves out the hyperfine field of that order, which would split it.", "The remaining notes are on the crystal's structure and ground state.", "r²SCAN can choose the wrong magnetic order, or give one to a crystal that really has none."], "caution": "Some of these results are doubtful; see the notes after them.", "structure": {"cell": {"a": 6.287, "b": 9.575, "c": 5.787}, "sites": [["Li", "8j", 0.1264, 0.3627, 0], ["Mn", "4a", 0, 0, 0.25], ["S", "8j", 0.2398, 0.1189, 0]], "relaxed_in": "r²SCAN", "starting_structure": "a guess, made by putting other elements into another crystal's structure, and relaxing or resizing it with learned potentials"}, "values": {"sites": {"Li": {"Vzz_1e21_V_per_m2": 0.137, "asymmetry": 1.0, "isotope": "7Li", "quadrupole_coupling_size_MHz": 0.133, "highest_NQR_line_MHz": 0.077}, "Mn": {"Vzz_1e21_V_per_m2": 4.12, "asymmetry": 0.17, "Vzz_axis": "along b", "isotope": "55Mn", "quadrupole_coupling_size_MHz": 32.8, "highest_NQR_line_MHz": 9.8}, "S": {"Vzz_1e21_V_per_m2": -3.11, "asymmetry": 0.34, "isotope": "33S", "quadrupole_coupling_size_MHz": 5.22, "highest_NQR_line_MHz": 2.66}}}, "ground_state": {"method": "r²SCAN", "program": "dft", "energy_above_hull_meV_per_atom": 65, "magnetic_order": "antiferromagnetic"}, "notes_on_the_results": {"notes": ["By Löwdin's projections, Mn's d orbitals hold 5.48 electrons, and dxy + dx²−y² − (dxz + dyz)/2 − dz² is +0.07, with z along the axis of Vzz. These counts move charge from anions to cations, so they compare only between sites with like neighbours, and to about 0.03 electron. A positive imbalance makes Vzz more positive, but uneven p orbitals, which aren't counted, often outweigh it.", "Where the asymmetry is near 1, Vzz's sign and axis say little.", "The remaining notes are on the crystal's structure and ground state.", "Without a U, the gap in r²SCAN of a compound with moments on an open d shell can be several times too narrow."]}, "run_times": {"this_property": ["r²SCAN single point with electric field gradients (10 atoms, 240 k-points, spin-polarised): 30 s on 4 vCPUs (Intel Xeon).", "r²SCAN single point (10 atoms, 240 k-points, spin-polarised): 44 s on 4 vCPUs (Intel Xeon).", "Together these used 4.9 vCPU-minutes."]}}